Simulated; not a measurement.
{"formula": "SrPdAu4", "space_group": "P-6m2", "property": "surface energy and work function", "of": {"face": "(1 0 -1 0)", "terminations": ["half a plane of Au, with SrAu at 1.62 Å beneath it as cut", "half a plane of Au, with 2 Au at 0.82 Å beneath it as cut"]}, "method": {"name": "r²SCAN on a slab", "program": "dft", "known_error": "In our r²SCAN tests, work functions were 0.2 eV too low on average and up to 0.7 (37 faces of 16 crystals), and five elements' mean surface energies within 21% of measurement; compounds' are untested."}, "notes": ["The surface stress is rough: in our test on one face of a metal, it went from 0.8 to 1.9 N/m with the mesh and the thickness.", "The cut leaves half of one plane on each side, and a face that ends in a whole plane can have very different values.", "The cut breaks 21.5 Sr–Au (3.24 to 3.61 Å), 19.6 Au–Au (2.80 to 2.83 Å), 5.9 Pd–Au (3.24 Å) and 3.9 Sr–Pd (3.24 Å) bonds per nm², for the two new faces together.", "The slab's two sides differ, so its energy and stress are their means, and any pair of numbers is in the order of the terminations.", "The slab is bare and stoichiometric. A learned potential (PET-OMat) chose its cut and starting positions, from which r²SCAN relaxed it, with its middle held. A reconstruction may have been missed, and no other thickness was tried.", "The values leave out spin–orbit coupling."], "structure": {"cell": {"a": 5.607, "c": 4.556}, "sites": [["Sr", "1a", 0, 0, 0], ["Pd", "1c", "1/3", "2/3", 0], ["Au", "1e", "2/3", "1/3", 0], ["Au", "3k", 0.4987, 0.5013, 0.5]], "relaxed_in": "r²SCAN", "starting_structure": "a calculated one, made by putting other elements into a structure from the Materials Project or the Crystallography Open Database and relaxing it with the learned potential PET-OMat", "slab": {"atoms": 36, "thickness_A": 14.6, "surface_cell": {"a": 7.22, "b": 7.22, "gamma": 78.2}}}, "values": {"mean_surface_energy_J_per_m2": 1.02, "work_function_eV": [3.88, 5.01], "mean_tensile_surface_stress_averaged_over_directions_N_per_m": 1.3, "outer_atoms_move_out_from_slab_middle_A": [{"Au": -0.3}, {"Au": -0.25}]}, "ground_state": {"method": "r²SCAN", "program": "dft", "energy_above_hull_meV_per_atom": 0, "magnetic_order": "none"}, "notes_on_the_results": {"notes": ["Another cut of this face gives 0.98 J/m², as the mean of its two sides."]}, "run_times": {"this_property": ["The learned potential PET-OMat, first guess at the structure, which DFT may not use (6 atoms): 9 s on 4 vCPUs (AMD EPYC).", "The learned potential PET-OMat, screening and relaxations of candidate slabs, 4 runs (at most 112 atoms): from 40 s (1 face) to 3.2 min (12 faces) on 16 vCPUs (AMD EPYC), summing to 5.3 min.", "r²SCAN relaxation in a fixed cell, 5 runs (cell with vacuum, 4 steps): from 31 s (18 atoms, 49 k-points) to 4.7 min (60 atoms, 20 k-points) on 16 vCPUs (Intel Xeon), summing to 9.8 min.", "r²SCAN single point, 7 runs: from 25 s (18 atoms, 100 k-points, cell with vacuum) to 4.4 min (60 atoms, 48 k-points, cell with vacuum) on 16 vCPUs, summing to 12 min.", "r²SCAN single point, 3 runs (6 atoms): from 29 s (1,500 k-points) to 1.8 min (1,680 k-points) on 4 vCPUs (Intel Xeon), summing to 3.5 min.", "Together these used 7.5 vCPU-hours.", "These runs were for 5 cuts of its faces together."]}}